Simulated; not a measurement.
{"formula": "SrLa3Rh", "space_group": "P6_3/mmc", "property": "orbital make-up of the electronic states", "method": {"name": "r²SCAN, with Löwdin's projections of the states", "program": "our DFT code", "known_error": "In our tests on 61 crystals, our DFT code and VASP agreed within 0.05 eV on a centre and 1 point on a share nine times in ten, but another choice of orbitals often changes a share by 10 to 60% of itself, and typically moves a centre by 0.1 eV, or by 0.3 for an early metal's d and 0.7 for a metal's p."}, "notes": ["Our DFT code projects the states on free atoms' orbitals, made orthogonal by Löwdin's method, and our own script averages over energy, so counts and shares are approximate.", "A shell's centre is the mean energy of the middle 80% of its filled states, over all its element's atoms, and its marks are the means around their 10% and 90% points. Its count includes its share of the bonds, so a formally empty shell has one too.", "Energies are from the Fermi level, and states are counted down to −12 eV, or −17 for La 5d. A shell may have gaps between its marks, so its centre is a mean and needn't be a level. Weight in a distant band can pull a mark far out, and the centre too.", "Densities of states are of both spins, and are converged to about 5%, except beside narrow peaks and in dips. Those at the Fermi level are averaged over about 0.1 eV, so beside a steep edge they take in its tail.", "The rest of the states lies in shells that aren't named, such as most elements' outer s, or in no orbital, as between the atoms. Most metals' empty p shells aren't projected on, so their neighbours' counts and shares take in part of that weight.", "The empty d shell of Sr is projected on for the shares, and not for the counts.", "The d shells of Sr and La are wide enough to take in part of the neighbours' states, so their weight in the filled states and at the Fermi level can be too high.", "The f shell of La is empty in the free atom, so its count is mixed in from other states, and its weight in the filled states and at the Fermi level depends much on the projection."], "caution": "The crystal's structure or ground state is in some doubt; see the notes after the results.", "values": {"filled_shells": {"La 5d": {"electrons_per_atom": 2.2, "centre_eV": -1.32, "lower_mark_eV": -3.2, "upper_mark_eV": -0.2}, "La 4f": {"electrons_per_atom": 0.1, "centre_eV": -1.8, "lower_mark_eV": -3.4, "upper_mark_eV": -0.1}, "Rh 4d": {"electrons_per_atom": 8.3, "centre_eV": -3.0, "lower_mark_eV": -3.6, "upper_mark_eV": -2.4}}, "states_at_the_fermi_level_per_eV_per_atom": 1.07, "mean_states_per_eV_per_atom_in_ranges_from_the_fermi_level": {"−1.5 to 0 eV": 0.92, "−0.3 to 0 eV": 1.1, "0 to 0.3 eV": 1.05, "0 to 1.5 eV": 1.63}, "shares_at_the_fermi_level_percent": {"La 5d": 65, "Sr 4d": 14, "La 4f": 6, "Rh 4d": 4, "the rest": 11}, "states_at_the_fermi_level_per_eV_per_atom_of_its_element": {"Sr 4d": 0.75, "La 5d": 1.16, "La 4f": 0.1, "Rh 4d": 0.23}}, "structure": {"cell": {"a": 8.172, "c": 6.597}, "sites": [["Sr", "2c", "1/3", "2/3", 0.25], ["La", "6h", 0.8335, 0.667, 0.25], ["Rh", "2a", 0, 0, 0]], "relaxed_in": "r²SCAN", "starting_structure": "a calculated one from the Alexandria database"}, "ground_state": {"method": "r²SCAN", "program": "our DFT code", "energy_above_hull_meV_per_atom": 81, "magnetic_order": "ferromagnetic", "kind_of_order_is_decided_in_this_method": false}, "notes_on_the_results": {"notes": ["Within 1.5 eV of the Fermi level the density of states, per eV and atom and averaged over about 0.1 eV, is highest (2.93) at the upper end of that range. Within 1.5 eV of the Fermi level it is lowest (0.62) at the lower end of that range.", "The remaining notes are on the crystal's structure and ground state.", "The magnetic order is undecided, since a rougher run with opposed spins, which are slight within the atomic spheres, ended near or below parallel spins and wasn't followed up. DFT often gives a metal weak moments that the real one lacks, so this one's may not be real."]}, "run_times": {"this_property": ["Our DFT code, r²SCAN single point with density of states, 2 runs (10 atoms, 150 k-points, 10×10×10 k-mesh for the density of states, spin-polarised): 79 s to 1.7 min each on 16 vCPUs (Intel Xeon).", "Of these, the runs added for the analysis of the shells (methods run: r²SCAN) used 21 vCPU-minutes.", "Of these, the runs added for the analysis of the Fermi level (methods run: r²SCAN) used 27 vCPU-minutes.", "A calculation may also rest on runs that weren't added for it."]}}